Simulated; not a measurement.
{"formula": "Ac2MnSnO6", "space_group": "C2/m", "property": "relaxed structure and formation energy", "method": {"name": "r²SCAN+U (U = 1.7 eV on Mn)", "program": "dft", "known_error": "On oxides and halides with a U in our tests, it missed measured formation enthalpies by 0.03 eV per atom and volumes by 1% on average."}, "notes": ["A learned potential took the relaxation's first steps, and DFT finished it. No distortion of lower symmetry was looked for, except any that an order of spins or orbitals brings, so the crystal may be unstable against one.", "The values with spin–orbit coupling rest on a further run, with no atom moved and the spins started along c. All the others leave it out.", "The hull is built from a list of measured and predicted phases of these elements, in the same method. Most of those were relaxed by a learned potential and then loosely by DFT, which in a few left the potential's cell as it was.", "The energies of the metals with a U, and of O₂, F₂ and Cl₂, each have a shift that is fitted to measured formation enthalpies.", "A label such as O1 counts that element's sites, in the structure's order.", "Our list of phases has no other structure of this formula, so none was compared.", "Actinium has no stable isotope, so this crystal is radioactive.", "Its gap is called direct or indirect in the zone of the magnetic cell, which is twice as large as the crystal's primitive cell and folds its bands.", "In our tests on oxides of divalent Mn or Ni, the gap in r²SCAN with a U was mostly too narrow, by up to 1.8 eV.", "r²SCAN+U can choose the wrong magnetic order, or give one to a crystal that really has none."], "values": {"formation_energy_eV_per_atom": -2.934, "energy_above_hull_meV_per_atom": 0, "band_gap_eV": 2.27, "gap_is_direct": true, "least_direct_gap_eV": 2.27, "density_g_per_cm3": 8.53, "volume_Å3_per_atom": 14.08, "magnetic_order": "antiferromagnetic", "kind_of_order_is_decided_in_this_method": true, "net_moment_μB_per_formula_unit": 0.0, "formation_energy_with_spin_orbit_eV_per_atom": -2.928, "band_gap_with_spin_orbit_eV": 2.28, "dimensions_of_bonding": 3, "is_polar": false, "nearest_neighbours_Å": {"Sn–O": 2.06, "Mn–O": 2.15, "Ac–O": 2.48}, "neighbours": {"Mn": "6 O (4 at 2.15 and 2 at 2.19 Å) [MnO₆ octahedron, angles 86 to 94°]", "Ac": "11 O (5 at 2.48 to 2.62 and 6 at 2.96 to 3.28 Å) [1 more O at 3.40 Å]", "Sn": "6 O (4 at 2.06 and 2 at 2.07 Å) [SnO₆ octahedron]", "O1": "1 Sn at 2.07 Å, 1 Mn at 2.19 Å (Sn–O–Mn 152°) and 3 Ac (1 at 2.48 and 2 at 2.96 Å)", "O2": "1 Sn at 2.06 Å, 1 Mn at 2.15 Å (Sn–O–Mn 157°) and 4 Ac (2 at 2.60 to 2.62 and 2 at 3.24 to 3.28 Å)"}, "shortest_distances_of_other_pairs_Å": {"Ac–Sn": 3.54, "Mn–Ac": 3.55}, "lowest_mixture_of_other_formulas": [{"formula": "AcMnO3", "space_group": "R-3c", "share_of_atoms": 0.5, "formation_energy_eV_per_atom": -3.02, "structure_is_by_analogy": true}, {"formula": "Ac2Sn2O7", "space_group": "Fd-3m", "share_of_atoms": 0.412, "formation_energy_eV_per_atom": -2.855, "structure_is_by_analogy": true}, {"formula": "Ac2O3", "space_group": "P-3m1", "share_of_atoms": 0.062, "formation_energy_eV_per_atom": -3.688, "structure_is_from": "the Materials Project"}, {"formula": "Sn", "share_of_atoms": 0.025}], "energy_above_that_mixture_meV_per_atom": -16}, "structure": {"cell": {"a": 10.119, "b": 5.797, "c": 5.882, "beta": 125.28}, "sites": [["Mn", "2a", 0, 0, 0], ["Ac", "4i", 0.2497, 0, 0.7391], ["Sn", "2d", 0, 0.5, 0.5], ["O", "4i", 0.2579, 0, 0.169], ["O", "8j", 0.0508, 0.2534, 0.3083]], "relaxed_in": "r²SCAN+U (U = 1.7 eV on Mn)", "before_relaxation": {"source": "a calculated one from the Alexandria database", "space_group": "C2/m", "cell": {"a": 10.227, "b": 5.85, "c": 5.923, "beta": 125.13}, "sites": [["Mn", "2a", 0, 0, 0], ["Ac", "4i", 0.2498, 0, 0.7363], ["Sn", "2d", 0, 0.5, 0.5], ["O", "4i", 0.2582, 0, 0.1629], ["O", "8j", 0.0554, 0.253, 0.3123]]}}, "notes_on_the_results": {"notes": ["Through its 6 O, Mn shares faces with 6 Ac, edges with 2 Ac, and corners with 6 Sn. Through its 11 O, Ac shares faces with 3 Mn, 4 Ac and 3 Sn, edges with 1 Mn, 2 Ac and 1 Sn, and corners with 10 Ac. Through its 6 O, Sn shares faces with 6 Ac, edges with 2 Ac, and corners with 6 Mn.", "The formation energy is relative to Mn's fitted energy, fcc Ac, grey Sn and O₂'s fitted energy.", "Occupations of the d shells' natural orbitals, out of 1 for each spin, with U = 1.7 eV on Mn: Mn, majority 0.99 × 4, 0.98 and minority 0.10, 0.09, 0.03 × 3."]}, "run_times": {"relaxation_and_ground_state": ["The learned potential PET-OMat, first guess at the structure, which DFT may not use (10 atoms): 10 s on 4 vCPUs (AMD EPYC).", "r²SCAN+U single point, 9 runs (spin-polarised): from 18 s (10 atoms, 48 k-points, light settings) to 39 s (20 atoms, 24 k-points, light settings) on 4 vCPUs (AMD EPYC), summing to 4.1 min.", "r²SCAN+U single point, 3 runs (spin-polarised): from 16 s (10 atoms, 300 k-points) to 62 s (20 atoms, 150 k-points) on 16 vCPUs (AMD EPYC), summing to 1.7 min.", "r²SCAN+U relaxation (10 atoms, 4×4×4 k-mesh, spin-polarised, 7 steps): 40 s on 16 vCPUs (AMD EPYC).", "r²SCAN+U single point with band energies, 3 runs (20 atoms, spin-polarised): from 21 s (24 k-points, bands at 13 k-points) to 56 s (150 k-points, bands at 130 k-points) on 16 vCPUs (AMD EPYC), summing to 1.9 min.", "r²SCAN+U+SOC single point with band energies (20 atoms, 24 k-points, bands at 13 k-points): 2.1 min on 16 vCPUs (AMD EPYC).", "Together these used 2.0 vCPU-hours."]}}